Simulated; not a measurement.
{"formula": "Rb3Y2CrSe6", "space_group": "C2/m", "property": "magnetic ground state among collinear orders", "method": {"name": "r²SCAN+rVV10", "program": "dft", "known_error": "On insulators without a U in our tests, it told rightly whether a magnet has a net moment or is an antiferromagnet in 124 of 135, missed measured ordered moments by 0.4 μB on average, and gave an order to 9 of 22 that really have none. Its competing phases and elements may have used any of our builds. Put on one zero, their energies agreed within 0.13 meV per atom in nine of ten, but about one magnetic run in fifty ended in another state."}, "notes": ["The moments are spins alone, and a site's is that within a sphere whose radius is about 0.4 of its atom's shortest bond.", "A label such as Se1 counts that element's sites, in the structure's order.", "Without a U, the gap in r²SCAN+rVV10 of a compound with moments on an open d shell can be several times too narrow."], "caution": "Some of these results are doubtful; see the notes after them.", "values": {"magnetic_order": "ferromagnetic", "kind_of_order_is_decided_in_this_method": false, "net_moment_μB_per_formula_unit": 3.0, "magnetisation_T": 0.1, "site_moments_μB": {"Cr": 3.02, "Se1": -0.04, "Se2": -0.04}, "list_of_orders": [{"order": "spins opposed in none of the Cr–Cr pairs at 7.06 Å and all at 8.21 Å", "energy_meV_per_magnetic_atom": 0.0}, {"order": "parallel spins", "energy_meV_per_magnetic_atom": 0}, {"order": "spins opposed in 1/3 of the Cr–Cr pairs at 7.06 Å and all at 8.21 Å", "energy_meV_per_magnetic_atom": 1.1}, {"order": "spins opposed in 2/3 of the Cr–Cr pairs at 7.06 Å and all at 8.21 Å", "energy_meV_per_magnetic_atom": 2.0}]}, "structure": {"cell": {"a": 7.062, "b": 12.237, "c": 8.209, "beta": 106.76}, "sites": [["Rb", "2a", 0, 0, 0], ["Rb", "4g", 0, 0.3263, 0], ["Y", "4h", 0, 0.166, 0.5], ["Cr", "2d", 0, 0.5, 0.5], ["Se", "4i", 0.2553, 0, 0.692], ["Se", "8j", 0.2175, 0.3454, 0.6889]], "relaxed_in": "r²SCAN+rVV10", "starting_structure": "a calculated one from the Alexandria database"}, "ground_state": {"method": "r²SCAN+rVV10", "program": "dft", "energy_above_hull_meV_per_atom": 43}, "notes_on_the_results": {"notes": ["By their coarse meshes of k-points, the list's energies can be several meV off.", "The magnetic order is undecided, since the lowest states are too close to rank with confidence. One of them has opposed spins and no net moment, and the values are for another.", "This is the lowest state found from seven collinear starts. The list's distances and energies, per Cr, are from rougher runs with fewer k-points, on the structure relaxed from parallel spins. With the full k-points, and relaxed only where that promised a gain, the best other state lies within 0.1 meV per Cr of it. The gap depends on the order: in r²SCAN+rVV10 and on the same k-points, another state, with opposed spins and no net moment, has a gap that is 0.07 eV wider. The list leaves out further states, from +2.3 up."]}}